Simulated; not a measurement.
{"step": "CH3C(C)NH* → CH3CNH* + C*", "face": "Rh(111)", "about": "Part of a network of reactions for the thermal atomic layer deposition of Rh on itself. The slab was cut from the crystal at rev-vdW-DF2's lattice (a = 3.811 Å), and is 6.6 Å thick, with its lowest 50% of atoms held. In rev-vdW-DF2's tests of this slab with Cl, CO and an adatom, a finer k-mesh than the energies' moved an energy of adsorption by up to 0.01 eV (0.6%), a wider cell (where the site was the same) by 0.04 eV (2.1%), and more held layers by 0.06 eV (3.0%), where the percentages are of those energies' mean size. The clean slab has no moment in rev-vdW-DF2, but r²SCAN+rVV10 has a magnetic state that is 3 meV an atom lower, which isn't used.", "method": "Plane-wave PAW DFT in our DFT code. rev-vdW-DF2 made the structures and vibrations, from starts that learned potentials proposed, and r²SCAN+rVV10, optB88-vdW and RPBE are single points on those structures. optB88-vdW is close kin to rev-vdW-DF2, so their agreement shows little, and RPBE has no dispersion, so it binds large fragments too weakly. A star marks what is adsorbed. Each fragment is alone in its cell on a clean face, where a film that grows is crowded and rough. Energies are electronic, with no zero-point energy unless they say so. The slab is Rh64, with its lowest 32 atoms held, in a cell of 1.01 nm² by 25 Å, with a dipole correction. Its k-mesh is 2×2 shifted for structures and 3×3 shifted for energies, which are extrapolated from a Gaussian smearing of 0.2 eV. Each energy had a search for lower electronic states. rev-vdW-DF2's also tested for a magnet, and the other methods have spin only where it found one. Wavenumbers are with the slab held still, so by the reduced mass the stretch of a bond to one of its atoms is too low, by up to about half where that atom is much the lighter. Reactants and products are each at their lowest found, and apart, from runs that aren't among those timed here. Atoms count as bonded within 1.22 times the sum of their covalent radii plus 0.1 Å, and hollows of different stacking aren't told apart.", "search": "The learned potential PET-MAD began 18 scans and 40 guesses with the bonds half made, and refined the lowest, which it also tried at 24 other places. Another learned potential climbed from 32 copies of the lowest tops. DFT tried 2 of the lowest paths, and a lower one may exist. Moves between sites and conformers are taken to be faster than the step. One calculator jumped between all these structures, which is the likely cause of any warning on its trajectory's energy.", "known_errors": ["Against 15 barriers of small molecules on Ru, Rh, Ir and NiAl, derived from measurements (three are those of functionals that match molecular beams, one of them RPBE), the mean absolute error was 0.41 eV (46% of the mean size) in rev-vdW-DF2, 0.50 (55%) in r²SCAN+rVV10, 0.35 (39%) in optB88-vdW and 0.16 (18%) in RPBE. On average rev-vdW-DF2 put the 7 from the gas 0.56 eV (77%) too low, the 5 splittings on the surface 0.29 eV (31%) too low and the 3 recombinations 0.28 eV (22%) too high. In rev-vdW-DF2, 29 differences between them of over 0.2 eV (0.87 on average) were 58% off, and 86% had the right sign. So rev-vdW-DF2 missed our pass mark (0.2 eV and 25%, with differences under 50% off and 85% right in sign). RPBE met it. Trends between faces are barely tested. No measured case had a halogen, a precursor or a large ligand, or was on Mo or a silicide.", "A random 162 steps were searched again on PET-MAD alone, about three times as hard and from another seed. In rev-vdW-DF2 its top was over 0.1 eV lower (about 14% of a typical barrier) in 24, and that much higher in 11. Only 10 of the lower ones were converged saddles that lead to the products, and those were at most 0.5 eV lower.", "As a test of the program alone, VASP made r²SCAN+rVV10 single points on the same structures for 1099 steps of smaller fragments without spin. Its barriers differed from our DFT code's by a mean 0.004 eV (0.6% of their mean size), and by at most 0.03."], "outcome": "The top is a saddle that was converged on DFT's forces, with a negative curvature along its mode. DFT relaxations from its two sides gave the structures before and after it. Those could stop at 0.05 eV/Å, so either may be a shelf and no true minimum.", "top_above_the_reactants_eV": {"rev-vdW-DF2": 0.76, "r²SCAN+rVV10": 0.71, "optB88-vdW": 0.81, "RPBE": 0.9, "range": "0.19 eV, 24% of their mean size (0.10 eV without RPBE)"}, "reaction_energy_eV": {"rev-vdW-DF2": -0.05, "r²SCAN+rVV10": -0.23, "optB88-vdW": 0.05, "RPBE": 0.2, "range": "0.43 eV, 325% of their mean size (0.28 eV without RPBE)", "signs": "differ"}, "rates": {"about": "By transition-state theory, at kT/h over the highest in free energy of the top and the two sides, with no tunnelling, diffusion or count of equivalent paths. Where two fragments meet, a constant is per site, and is to be multiplied by both coverages. The adsorbate's atoms vibrate harmonically on a rigid slab, with imaginary modes and those under 50 cm⁻¹ raised to that, which understates the entropy of what is loosely bound.", "°C": [200, 300, 400], "forward": {"rev-vdW-DF2_zero_point_change_to_the_top_eV": -0.07, "rev-vdW-DF2_prefactor_over_the_top_at_300_°C_per_s": "3.2e+12", "log10_rate_constant_per_s": {"rev-vdW-DF2": [5.2, 6.5, 7.4], "r²SCAN+rVV10": [5.7, 6.9, 7.8], "optB88-vdW": [4.6, 6.0, 7.0], "RPBE": [3.6, 5.2, 6.4], "range": [2.1, 1.7, 1.4], "range_without_RPBE": [1.1, 0.9, 0.8]}}, "backward": {"rev-vdW-DF2_zero_point_change_to_the_top_eV": -0.02, "rev-vdW-DF2_prefactor_over_the_top_at_300_°C_per_s": "6.7e+12", "log10_rate_constant_per_s": {"rev-vdW-DF2": [4.4, 5.9, 7.0], "r²SCAN+rVV10": [2.9, 4.7, 5.9], "optB88-vdW": [4.8, 6.3, 7.3], "RPBE": [5.5, 6.8, 7.8], "range": [2.6, 2.1, 1.9], "range_without_RPBE": [1.9, 1.6, 1.4]}}}, "in_rev-vdW-DF2": {"apart": {"CH3C(C)NH*": "C to 3 Rh; N to 1 Rh", "CH3CNH*": "C to 2 Rh; N to 2 Rh", "C*": "C to 3 Rh"}, "along_the_path": {"before": {"eV_against_the_top_on_the_structures_mesh": -0.76, "parting_C1–C2_Å": 1.46, "bonded": "C to 3 Rh; C to 1 Rh; N to 1 Rh"}, "top": {"eV_against_the_top_on_the_structures_mesh": 0.0, "parting_C1–C2_Å": 1.97, "bonded": "C to 3 Rh; C to 1 Rh; N to 1 Rh"}, "after": {"eV_against_the_top_on_the_structures_mesh": -0.64, "parting_C1–C2_Å": 2.98, "bonded": "C to 3 Rh; C to 2 Rh; N to 2 Rh"}}, "at_the_top": {"bonds_to_the_slab_Å": {"C1–Rh(s)": [1.9, 1.92, 1.99], "C2–Rh(s)": [2.05], "N7–Rh(s)": [2.02]}, "own_bonds_Å": {"C2–C3": 1.49, "C3–H4": 1.1, "C3–H5": 1.1, "C3–H6": 1.1, "C2–N7": 1.31, "N7–H8": 1.03}, "bader_charge_e": -0.44, "bader_charges_e": {"C1": -0.39, "C2": 0.53, "C3": 0.03, "H4": 0.04, "H5": 0.02, "H6": 0.04, "N7": -1.1, "H8": 0.39}, "work_function_eV": {"clean": 5.43, "with_it": 4.58}, "d_band_centre_of_the_bonded_atoms_when_clean_eV": -1.77, "largest_move_of_a_slab_atom_Å": 0.14, "wavenumbers_cm-1": "375i 126 144 156 208 294 384 454 514 544 568 586 938 981 1022 1196 1340 1396 1415 1442 2921 2981 3035 3360", "structure_Å": "C1 0.00 0.00 1.13; C2 -1.72 -0.30 2.03; C3 -1.57 -1.18 3.23; H4 -2.44 -1.86 3.29; H5 -1.54 -0.58 4.16; H6 -0.66 -1.79 3.16; N7 -2.46 0.78 2.00; H8 -2.90 1.13 2.86; Rh(s) -1.43 -0.92 0.10; Rh(s) -0.01 1.55 0.04; Rh(s) 1.35 -0.90 0.12; Rh(s) -2.77 1.48 0.13"}}, "run_times": ["a search for a fragment's poses with the learned potential PET-MAD (72 atoms): 421 s on 16 vCPUs (Intel Xeon).", "a search for a step's saddles with the learned potential PET-MAD (72 atoms): 1,406 s on 16 vCPUs (AMD EPYC).", "rev-vdW-DF2 search for a saddle and its ends in our DFT code, with the learned potential PET-MAD choosing the steps (72 atoms): 621 s on 16 vCPUs (AMD EPYC).", "rev-vdW-DF2 relaxation of a slab in our DFT code (64 atoms): 27 s on 16 vCPUs (AMD EPYC).", "rev-vdW-DF2 single point on a slab in our DFT code, with a search for lower electronic states, 3 runs (64 to 72 atoms): 18 to 317 s each on 16 vCPUs (AMD EPYC).", "r²SCAN+rVV10 single point on a slab in our DFT code, with a search for lower electronic states, 2 runs (64 to 72 atoms): 101 to 235 s each on 16 vCPUs (AMD EPYC).", "optB88-vdW single point on a slab in our DFT code, with a search for lower electronic states, 2 runs (64 to 72 atoms): 40 to 89 s each on 16 vCPUs (AMD EPYC).", "RPBE single point on a slab in our DFT code, with a search for lower electronic states, 2 runs (64 to 72 atoms): 29 to 54 s each on 16 vCPUs (AMD EPYC).", "searches for saddles and their ends with a learned potential, and not DFT (72 atoms): 25 s on one shared H100.", "rev-vdW-DF2 force constants of an adsorbate by finite differences in our DFT code, 2 runs (72 atoms): 391 to 499 s each on 16 vCPUs (AMD EPYC)."]}